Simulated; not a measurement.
{"material": "amorphous Sn₀.₆Al₀.₄O₁.₈ on GaN", "family": "amorphous insulators on GaN and silicon carbide", "design": {"channel": "GaN", "host": "Sn", "guest": "Al", "share": 0.4, "nitrogen": 0}, "what": "one periodic stack of amorphous Sn₀.₆Al₀.₄O₁.₈ and GaN(0001), with two interfaces", "formula": "Al18Ga120Sn27H18N120O90", "method": "Quenched from the melt with the learned potential PET-MAD, and partly relaxed in r²SCAN with the channel's inner planes held. The barriers use this stack's line-up, HSE06 edges for the channel, and dielectric-dependent PBE0 edges for the vibrating glass. The channel is two mirrored halves, whose backs are capped with hydrogen and face each other across a gap.", "check_against_measurements": {"summary": "Barriers for holes were compared with 18 photoemission values from three groups, mostly of simple oxides on GaN. A change of insulator within one group's values was 0.63 eV off, against 1.03 eV for predicting no change, but among the metal oxides alone it was hardly better than predicting no change. Barriers for electrons failed the same check (1.6 eV off, no better than no change), and oxynitrides, the interface's own dipole and the other properties are unchecked.", "properties": {"barrier for holes": {"bar": "missed, with an error in a change of 0.63 eV, where 0.5 was allowed and predicting no change gives 1.03", "least_change_taken_as_resolved": "0.65 eV"}}, "failed": {"barrier for electrons": "an error in a change of 1.63 eV, against a bar of 0.50 and 1.60 for predicting no change"}}, "known_limit": "Against 12 measured cases on GaN and SiC, ten of this method's conduction edges were within about 0.8 eV, as often high as low. MgO's was about 3 eV too low, and that of an oxide of Al and Ti 1.5 eV too high. So a change in the barrier for electrons between insulators was no better than predicting none.", "caveats": ["By our own rule, a cell is partly crystallised if its cations' strongest Bragg peak is over half a perfect crystal's. Glassy ones have 0.15 to 0.4 of it, and some lie between.", "The hybrid's gaps of these glasses can miss those of real films by about 2 eV either way. Silica's is 9.9 eV against a measured 8.9 (Afanas'ev and Stesmans, 2000), and MgO's barriers on GaN are 2.3 eV for holes and 0.1 for electrons, against a measured 1.2 and 2.8 (Supardan and colleagues, 2019)."], "quench_ps": 13.8, "partly_crystallised": false, "strongest_bragg_peak_of_the_cations": 0.365, "barriers_ev": {"electrons": -0.743, "holes": 1.55}, "r2scan_gap_at_one_k_point_ev": 1.434, "largest_force_left_ev_angstrom": 0.059, "structure_from_learned_potential": {"lattice_angstrom": [[9.567, 5.524, 0.0], [-9.567, 5.524, 0.0], [0.0, 0.0, 47.963]], "sites_fractional": [["Ga", 0.9973, 0.4974, 0.5881], ["Ga", 0.1672, 0.8379, 0.5867], ["Ga", 0.9975, 0.9993, 0.5867], ["Ga", 0.1646, 0.3314, 0.5853], ["Ga", 0.3313, 0.6628, 0.5841], ["Ga", 0.335, 0.1651, 0.5853], ["Ga", 0.5002, 0.4955, 0.5841], ["Ga", 0.6658, 0.8329, 0.5841], ["Ga", 0.4969, 0.9961, 0.583], ["Ga", 0.6677, 0.3337, 0.5866], ["Ga", 0.8314, 0.6635, 0.5852], ["Ga", 0.834, 0.1667, 0.5852], ["N", 0.1642, 0.6675, 0.5735], ["N", 0.3307, 0.9985, 0.5706], ["N", 0.1657, 0.1644, 0.5729], ["N", 0.3322, 0.4961, 0.5713], ["N", 0.4977, 0.8288, 0.5704], ["N", 0.5009, 0.3304, 0.571], ["N", 0.6644, 0.665, 0.5716], ["N", 0.8339, 0.0002, 0.5716], ["N", 0.6666, 0.1651, 0.5723], ["N", 0.8343, 0.4982, 0.5719], ["N", 0.9996, 0.8343, 0.5723], ["N", 0.9997, 0.3336, 0.5718], ["Ga", 0.1655, 0.6669, 0.532], ["Ga", 0.3322, 0.9995, 0.5307], ["Ga", 0.1665, 0.1661, 0.5317], ["Ga", 0.3332, 0.4992, 0.5309], ["Ga", 0.4997, 0.8326, 0.5304], ["Ga", 0.5004, 0.3326, 0.531], ["Ga", 0.6665, 0.6664, 0.531], ["Ga", 0.834, 0.0004, 0.5311], ["Ga", 0.667, 0.1671, 0.5314], ["Ga", 0.8338, 0.4995, 0.5316], ["Ga", 0.0003, 0.8338, 0.5317], ["Ga", 0.0001, 0.334, 0.5314], ["N", 0.0, 0.5, 0.5175], ["N", 0.1667, 0.8333, 0.5175], ["N", 0.0, 0.0, 0.5175], ["N", 0.1667, 0.3333, 0.5175], ["N", 0.3333, 0.6667, 0.5175], ["N", 0.3333, 0.1667, 0.5175], ["N", 0.5, 0.5, 0.5175], ["N", 0.6667, 0.8333, 0.5175], ["N", 0.5, 0.0, 0.5175], ["N", 0.6667, 0.3333, 0.5175], ["N", 0.8333, 0.6667, 0.5175], ["N", 0.8333, 0.1667, 0.5175], ["Ga", 0.0, 0.5, 0.4767], ["Ga", 0.1667, 0.8333, 0.4767], ["Ga", 0.0, 0.0, 0.4767], ["Ga", 0.1667, 0.3333, 0.4767], ["Ga", 0.3333, 0.6667, 0.4767], ["Ga", 0.3333, 0.1667, 0.4767], ["Ga", 0.5, 0.5, 0.4767], ["Ga", 0.6667, 0.8333, 0.4767], ["Ga", 0.5, 0.0, 0.4767], ["Ga", 0.6667, 0.3333, 0.4767], ["Ga", 0.8333, 0.6667, 0.4767], ["Ga", 0.8333, 0.1667, 0.4767], ["N", 0.1667, 0.6667, 0.4633], ["N", 0.3333, 1.0, 0.4633], ["N", 0.1667, 0.1667, 0.4633], ["N", 0.3333, 0.5, 0.4633], ["N", 0.5, 0.8333, 0.4633], ["N", 0.5, 0.3333, 0.4633], ["N", 0.6667, 0.6667, 0.4633], ["N", 0.8333, 1.0, 0.4633], ["N", 0.6667, 0.1667, 0.4633], ["N", 0.8333, 0.5, 0.4633], ["N", 0.0, 0.8333, 0.4633], ["N", 1.0, 0.3333, 0.4633], ["Ga", 0.1667, 0.6667, 0.4225], ["Ga", 0.3333, 1.0, 0.4225], ["Ga", 0.1667, 0.1667, 0.4225], ["Ga", 0.3333, 0.5, 0.4225], ["Ga", 0.5, 0.8333, 0.4225], ["Ga", 0.5, 0.3333, 0.4225], ["Ga", 0.6667, 0.6667, 0.4225], ["Ga", 0.8333, 1.0, 0.4225], ["Ga", 0.6667, 0.1667, 0.4225], ["Ga", 0.8333, 0.5, 0.4225], ["Ga", 0.0, 0.8333, 0.4225], ["Ga", 1.0, 0.3333, 0.4225], ["N", 0.0, 0.5, 0.4092], ["N", 0.1667, 0.8333, 0.4092], ["N", 0.0, 0.0, 0.4092], ["N", 0.1667, 0.3333, 0.4092], ["N", 0.3333, 0.6667, 0.4092], ["N", 0.3333, 0.1667, 0.4092], ["N", 0.5, 0.5, 0.4092], ["N", 0.6667, 0.8333, 0.4092], ["N", 0.5, 0.0, 0.4092], ["N", 0.6667, 0.3333, 0.4092], ["N", 0.8333, 0.6667, 0.4092], ["N", 0.8333, 0.1667, 0.4092], ["Ga", 0.0, 0.5, 0.3684], ["Ga", 0.1667, 0.8333, 0.3684], ["Ga", 0.0, 0.0, 0.3684], ["Ga", 0.1667, 0.3333, 0.3684], ["Ga", 0.3333, 0.6667, 0.3684], ["Ga", 0.3333, 0.1667, 0.3684], ["Ga", 0.5, 0.5, 0.3684], ["Ga", 0.6667, 0.8333, 0.3684], ["Ga", 0.5, 0.0, 0.3684], ["Ga", 0.6667, 0.3333, 0.3684], ["Ga", 0.8333, 0.6667, 0.3684], ["Ga", 0.8333, 0.1667, 0.3684], ["N", 0.1667, 0.6667, 0.355], ["N", 0.3333, 1.0, 0.355], ["N", 0.1667, 0.1667, 0.355], ["N", 0.3333, 0.5, 0.355], ["N", 0.5, 0.8333, 0.355], ["N", 0.5, 0.3333, 0.355], ["N", 0.6667, 0.6667, 0.355], ["N", 0.8333, 1.0, 0.355], ["N", 0.6667, 0.1667, 0.355], ["N", 0.8333, 0.5, 0.355], ["N", 0.0, 0.8333, 0.355], ["N", 1.0, 0.3333, 0.355], ["H", 0.3333, 1.0, 0.3338], ["H", 0.1667, 0.1667, 0.3338], ["H", 0.3333, 0.5, 0.3338], ["H", 0.5, 0.8333, 0.3338], ["H", 0.6667, 0.6667, 0.3338], ["H", 0.6667, 0.1667, 0.3338], ["H", 0.8333, 0.5, 0.3338], ["H", 0.0, 0.8333, 0.3338], ["H", 1.0, 0.3333, 0.3338], ["Ga", 0.0009, 0.5007, 0.0012], ["Ga", 0.1701, 0.8313, 0.0032], ["Ga", 0.9976, 0.9992, 0.0003], ["Ga", 0.1673, 0.3319, 0.998], ["Ga", 0.3357, 0.6654, 0.9984], ["Ga", 0.3301, 0.1618, 0.9988], ["Ga", 0.5028, 0.5006, 0.9994], ["Ga", 0.6654, 0.8303, 0.9996], ["Ga", 0.5053, 0.0014, 0.0022], ["Ga", 0.6684, 0.3368, 0.9998], ["Ga", 0.8346, 0.6678, 0.0021], ["Ga", 0.8375, 0.1692, 0.9995], ["N", 0.1688, 0.6638, 0.0142], ["N", 0.3363, 0.0013, 0.0139], ["N", 0.1677, 0.1658, 0.0127], ["N", 0.3339, 0.4964, 0.0126], ["N", 0.4992, 0.8331, 0.0139], ["N", 0.4973, 0.3286, 0.0122], ["N", 0.6679, 0.6647, 0.0146], ["N", 0.8319, 0.0012, 0.0132], ["N", 0.6711, 0.1707, 0.0134], ["N", 0.8336, 0.4988, 0.0143], ["N", 0.0028, 0.8344, 0.014], ["N", 0.0026, 0.3342, 0.0134], ["Ga", 0.1676, 0.6656, 0.0544], ["Ga", 0.3341, 0.001, 0.0545], ["Ga", 0.1672, 0.1672, 0.0535], ["Ga", 0.3332, 0.4994, 0.0532], ["Ga", 0.4996, 0.8324, 0.054], ["Ga", 0.4995, 0.3328, 0.0534], ["Ga", 0.6664, 0.6663, 0.0544], ["Ga", 0.8326, 0.0001, 0.0537], ["Ga", 0.6681, 0.1678, 0.054], ["Ga", 0.8333, 0.4994, 0.0545], ["Ga", 0.0001, 0.8337, 0.0545], ["Ga", 0.0007, 0.3332, 0.0538], ["N", 0.0, 0.5, 0.0675], ["N", 0.1667, 0.8333, 0.0675], ["N", 0.0, 0.0, 0.0675], ["N", 0.1667, 0.3333, 0.0675], ["N", 0.3333, 0.6667, 0.0675], ["N", 0.3333, 0.1667, 0.0675], ["N", 0.5, 0.5, 0.0675], ["N", 0.6667, 0.8333, 0.0675], ["N", 0.5, 0.0, 0.0675], ["N", 0.6667, 0.3333, 0.0675], ["N", 0.8333, 0.6667, 0.0675], ["N", 0.8333, 0.1667, 0.0675], ["Ga", 0.0, 0.5, 0.1083], ["Ga", 0.1667, 0.8333, 0.1083], ["Ga", 0.0, 0.0, 0.1083], ["Ga", 0.1667, 0.3333, 0.1083], ["Ga", 0.3333, 0.6667, 0.1083], ["Ga", 0.3333, 0.1667, 0.1083], ["Ga", 0.5, 0.5, 0.1083], ["Ga", 0.6667, 0.8333, 0.1083], ["Ga", 0.5, 0.0, 0.1083], ["Ga", 0.6667, 0.3333, 0.1083], ["Ga", 0.8333, 0.6667, 0.1083], ["Ga", 0.8333, 0.1667, 0.1083], ["N", 0.1667, 0.6667, 0.1216], ["N", 0.3333, 1.0, 0.1216], ["N", 0.1667, 0.1667, 0.1216], ["N", 0.3333, 0.5, 0.1216], ["N", 0.5, 0.8333, 0.1216], ["N", 0.5, 0.3333, 0.1216], ["N", 0.6667, 0.6667, 0.1216], ["N", 0.8333, 1.0, 0.1216], ["N", 0.6667, 0.1667, 0.1216], ["N", 0.8333, 0.5, 0.1216], ["N", 0.0, 0.8333, 0.1216], ["N", 1.0, 0.3333, 0.1216], ["Ga", 0.1667, 0.6667, 0.1624], ["Ga", 0.3333, 1.0, 0.1624], ["Ga", 0.1667, 0.1667, 0.1624], ["Ga", 0.3333, 0.5, 0.1624], ["Ga", 0.5, 0.8333, 0.1624], ["Ga", 0.5, 0.3333, 0.1624], ["Ga", 0.6667, 0.6667, 0.1624], ["Ga", 0.8333, 1.0, 0.1624], ["Ga", 0.6667, 0.1667, 0.1624], ["Ga", 0.8333, 0.5, 0.1624], ["Ga", 0.0, 0.8333, 0.1624], ["Ga", 1.0, 0.3333, 0.1624], ["N", 0.0, 0.5, 0.1758], ["N", 0.1667, 0.8333, 0.1758], ["N", 0.0, 0.0, 0.1758], ["N", 0.1667, 0.3333, 0.1758], ["N", 0.3333, 0.6667, 0.1758], ["N", 0.3333, 0.1667, 0.1758], ["N", 0.5, 0.5, 0.1758], ["N", 0.6667, 0.8333, 0.1758], ["N", 0.5, 0.0, 0.1758], ["N", 0.6667, 0.3333, 0.1758], ["N", 0.8333, 0.6667, 0.1758], ["N", 0.8333, 0.1667, 0.1758], ["Ga", 0.0, 0.5, 0.2166], ["Ga", 0.1667, 0.8333, 0.2166], ["Ga", 0.0, 0.0, 0.2166], ["Ga", 0.1667, 0.3333, 0.2166], ["Ga", 0.3333, 0.6667, 0.2166], ["Ga", 0.3333, 0.1667, 0.2166], ["Ga", 0.5, 0.5, 0.2166], ["Ga", 0.6667, 0.8333, 0.2166], ["Ga", 0.5, 0.0, 0.2166], ["Ga", 0.6667, 0.3333, 0.2166], ["Ga", 0.8333, 0.6667, 0.2166], ["Ga", 0.8333, 0.1667, 0.2166], ["N", 0.1667, 0.6667, 0.2299], ["N", 0.3333, 1.0, 0.2299], ["N", 0.1667, 0.1667, 0.2299], ["N", 0.3333, 0.5, 0.2299], ["N", 0.5, 0.8333, 0.2299], ["N", 0.5, 0.3333, 0.2299], ["N", 0.6667, 0.6667, 0.2299], ["N", 0.8333, 1.0, 0.2299], ["N", 0.6667, 0.1667, 0.2299], ["N", 0.8333, 0.5, 0.2299], ["N", 0.0, 0.8333, 0.2299], ["N", 1.0, 0.3333, 0.2299], ["H", 0.3333, 1.0, 0.2512], ["H", 0.1667, 0.1667, 0.2512], ["H", 0.3333, 0.5, 0.2512], ["H", 0.5, 0.8333, 0.2512], ["H", 0.6667, 0.6667, 0.2512], ["H", 0.6667, 0.1667, 0.2512], ["H", 0.8333, 0.5, 0.2512], ["H", 0.0, 0.8333, 0.2512], ["H", 1.0, 0.3333, 0.2512], ["O", 0.6926, 0.9926, 0.863], ["O", 0.1938, 0.0758, 0.6905], ["O", 0.8342, 0.2131, 0.961], ["O", 0.6554, 0.8107, 0.9633], ["Sn", 0.3186, 0.2597, 0.7076], ["Al", 0.007, 0.3519, 0.9474], ["Al", 0.8706, 0.6857, 0.8806], ["Sn", 0.0082, 0.6225, 0.7065], ["O", 0.2621, 0.0114, 0.7985], ["O", 0.0399, 0.3109, 0.7333], ["O", 0.4705, 0.1313, 0.666], ["Sn", 0.8416, 0.1577, 0.8401], ["Sn", 0.4799, 0.8176, 0.6444], ["O", 0.4979, 0.6599, 0.6647], ["O", 0.0348, 0.3842, 0.9115], ["O", 0.1667, 0.8775, 0.6256], ["Sn", 0.5428, 0.6292, 0.7856], ["Al", 0.5563, 0.1794, 0.733], ["O", 0.1315, 0.6562, 0.9116], ["O", 0.3604, 0.9652, 0.913], ["O", 0.1942, 0.8275, 0.9647], ["O", 0.5273, 0.144, 0.8679], ["O", 0.6532, 0.16, 0.705], ["O", 0.0182, 0.6784, 0.8684], ["O", 0.3571, 0.8286, 0.8673], ["Sn", 0.3824, 0.1111, 0.836], ["O", 0.3587, 0.8723, 0.668], ["O", 0.2517, 0.2843, 0.7869], ["O", 0.3639, 0.5054, 0.9102], ["O", 0.6342, 0.9668, 0.6688], ["Al", 0.6329, 0.8513, 0.7274], ["O", 0.3389, 0.3889, 0.8625], ["O", 0.6263, 0.8137, 0.7639], ["O", 0.5006, 0.0398, 0.8155], ["O", 0.1669, 0.5217, 0.8657], ["O", 0.7825, 0.0907, 0.7979], ["O", 0.5208, 0.504, 0.9615], ["O", 0.9745, 0.988, 0.6261], ["O", 0.9628, 0.4186, 0.695], ["Sn", 0.7282, 0.8225, 0.8515], ["O", 0.6597, 0.8628, 0.6218], ["O", 0.7434, 0.2656, 0.7513], ["Al", 0.2172, 0.9884, 0.7182], ["O", 0.4031, 0.5322, 0.8176], ["O", 0.3698, 0.5945, 0.7647], ["O", 0.1849, 0.4469, 0.6716], ["O", 0.477, 0.3089, 0.8247], ["Sn", 0.9727, 0.8152, 0.6442], ["O", 0.1433, 0.1646, 0.9008], ["O", 0.5459, 0.8539, 0.9151], ["O", 0.85, 0.6502, 0.9642], ["O", 0.344, 0.6454, 0.6226], ["Sn", 0.1211, 0.065, 0.9363], ["O", 0.1939, 0.6194, 0.7185], ["O", 0.702, 0.7773, 0.81], ["O", 0.1222, 0.2995, 0.9608], ["Al", 0.2633, 0.656, 0.7807], ["O", 0.9061, 0.8666, 0.8763], ["O", 0.394, 0.018, 0.7176], ["O", 0.323, 0.7458, 0.8121], ["O", 0.2136, 0.9887, 0.8629], ["O", 0.8175, 0.8373, 0.6672], ["Sn", 0.5207, 0.5213, 0.8832], ["O", 0.8961, 0.0016, 0.8336], ["O", 0.2864, 0.4102, 0.7225], ["O", 0.8522, 0.571, 0.7318], ["Sn", 0.5169, 0.3137, 0.6464], ["Al", 0.3377, 0.3448, 0.8243], ["Al", 0.3797, 0.9575, 0.7869], ["O", 0.0003, 0.4892, 0.6261], ["Al", 0.0148, 0.5163, 0.8853], ["O", 0.7885, 0.019, 0.7351], ["O", 0.5864, 0.3898, 0.9017], ["O", 0.9737, 0.9852, 0.9628], ["Al", 0.3146, 0.8101, 0.7255], ["Sn", 0.3423, 0.4817, 0.6454], ["O", 0.7803, 0.2875, 0.8255], ["Sn", 0.4995, 0.6878, 0.9381], ["Sn", 0.1831, 0.3704, 0.8895], ["O", 0.918, 0.1759, 0.6768], ["O", 0.0199, 0.2247, 0.8628], ["O", 0.7109, 0.6248, 0.8619], ["O", 0.2973, 0.1095, 0.959], ["O", 0.6073, 0.5223, 0.7648], ["O", 0.0869, 0.8788, 0.9195], ["O", 0.4849, 0.4624, 0.6224], ["Sn", 0.8148, 0.9504, 0.7795], ["Al", 0.3436, 0.9974, 0.6415], ["O", 0.3566, 0.1534, 0.623], ["O", 0.8571, 0.6006, 0.9136], ["Sn", 0.8442, 0.2127, 0.7176], ["Al", 0.6599, 0.6833, 0.6772], ["Sn", 0.0645, 0.057, 0.8604], ["O", 0.6573, 0.1684, 0.9123], ["O", 0.165, 0.34, 0.624], ["Al", 0.6638, 0.2931, 0.8865], ["O", 0.0154, 0.7247, 0.6737], ["Al", 0.3422, 0.9761, 0.9485], ["Al", 0.185, 0.0973, 0.7798], ["O", 0.1464, 0.8129, 0.7239], ["O", 0.8392, 0.3927, 0.8782], ["Sn", 0.1984, 0.3925, 0.7621], ["O", 0.206, 0.1651, 0.8319], ["O", 0.0039, 0.9949, 0.7785], ["O", 0.2361, 0.1142, 0.7439], ["O", 0.3827, 0.3496, 0.6698], ["Sn", 0.1968, 0.8341, 0.8876], ["O", 0.6366, 0.6478, 0.9155], ["O", 0.6561, 0.7138, 0.7142], ["O", 0.1178, 0.4891, 0.783], ["Sn", 0.6767, 0.195, 0.7906], ["Sn", 0.6781, 0.5141, 0.9382], ["Sn", 0.5321, 0.9796, 0.8894], ["O", 0.6574, 0.5235, 0.6819], ["Al", 0.5103, 0.012, 0.6876], ["Sn", 0.0009, 0.3427, 0.6484], ["O", 0.3149, 0.8155, 0.7633], ["Sn", 0.8153, 0.0046, 0.6489], ["O", 0.5016, 0.1061, 0.7667], ["O", 0.3372, 0.6561, 0.9611], ["O", 0.5116, 0.0419, 0.9636], ["Sn", 0.6612, 0.5283, 0.7247], ["Sn", 0.3433, 0.6596, 0.8455], ["O", 0.0068, 0.5042, 0.9621], ["O", 0.4885, 0.8575, 0.7152], ["Al", 0.6697, 0.1836, 0.9481], ["O", 0.6693, 0.3396, 0.9599], ["O", 0.5131, 0.3133, 0.7234], ["O", 0.6749, 0.3401, 0.6244], ["O", 0.8584, 0.1726, 0.6239], ["O", 0.5223, 0.6971, 0.8638], ["O", 0.4522, 0.9552, 0.6197], ["Al", 0.1452, 0.448, 0.7068], ["O", 0.8265, 0.6677, 0.6224], ["Sn", 0.0227, 0.6836, 0.9418]]}, "structure_after_r2scan": {"lattice_angstrom": [[9.567, 5.524, 0.0], [-9.567, 5.524, 0.0], [0.0, 0.0, 47.963]], "sites_fractional": [["Ga", 0.997, 0.4971, 0.5874], ["Ga", 0.166, 0.8372, 0.5864], ["Ga", 0.9968, 0.9987, 0.5864], ["Ga", 0.1646, 0.3313, 0.5848], ["Ga", 0.331, 0.6626, 0.5838], ["Ga", 0.334, 0.1643, 0.5846], ["Ga", 0.4991, 0.4951, 0.5838], ["Ga", 0.6653, 0.8331, 0.5838], ["Ga", 0.4961, 0.9957, 0.5826], ["Ga", 0.6671, 0.3335, 0.5862], ["Ga", 0.8308, 0.6634, 0.5848], ["Ga", 0.8335, 0.166, 0.5844], ["N", 0.1641, 0.6674, 0.5734], ["N", 0.3299, 0.9977, 0.5705], ["N", 0.1649, 0.164, 0.5727], ["N", 0.3316, 0.4962, 0.5712], ["N", 0.4973, 0.8287, 0.5704], ["N", 0.5002, 0.3302, 0.5709], ["N", 0.6637, 0.6649, 0.5717], ["N", 0.8335, 0.9996, 0.5714], ["N", 0.666, 0.1648, 0.5722], ["N", 0.8337, 0.4981, 0.5718], ["N", 0.999, 0.8341, 0.5722], ["N", 0.9996, 0.3332, 0.5716], ["Ga", 0.1655, 0.6669, 0.5318], ["Ga", 0.3321, 0.9994, 0.5305], ["Ga", 0.1663, 0.166, 0.5315], ["Ga", 0.3332, 0.4993, 0.5307], ["Ga", 0.4997, 0.8325, 0.5303], ["Ga", 0.5004, 0.3326, 0.5308], ["Ga", 0.6665, 0.6664, 0.5309], ["Ga", 0.834, 0.0003, 0.5309], ["Ga", 0.6669, 0.1672, 0.5312], ["Ga", 0.8337, 0.4995, 0.5314], ["Ga", 0.0002, 0.8338, 0.5314], ["Ga", 0.0001, 0.334, 0.5311], ["N", 0.0, 0.5, 0.5175], ["N", 0.1667, 0.8333, 0.5175], ["N", 0.0, 0.0, 0.5175], ["N", 0.1667, 0.3333, 0.5175], ["N", 0.3333, 0.6667, 0.5175], ["N", 0.3333, 0.1667, 0.5175], ["N", 0.5, 0.5, 0.5175], ["N", 0.6667, 0.8333, 0.5175], ["N", 0.5, 0.0, 0.5175], ["N", 0.6667, 0.3333, 0.5175], ["N", 0.8333, 0.6667, 0.5175], ["N", 0.8333, 0.1667, 0.5175], ["Ga", 0.0, 0.5, 0.4767], ["Ga", 0.1667, 0.8333, 0.4767], ["Ga", 0.0, 0.0, 0.4767], ["Ga", 0.1667, 0.3333, 0.4767], ["Ga", 0.3333, 0.6667, 0.4767], ["Ga", 0.3333, 0.1667, 0.4767], ["Ga", 0.5, 0.5, 0.4767], ["Ga", 0.6667, 0.8333, 0.4767], ["Ga", 0.5, 0.0, 0.4767], ["Ga", 0.6667, 0.3333, 0.4767], ["Ga", 0.8333, 0.6667, 0.4767], ["Ga", 0.8333, 0.1667, 0.4767], ["N", 0.1667, 0.6667, 0.4633], ["N", 0.3333, 1.0, 0.4633], ["N", 0.1667, 0.1667, 0.4633], ["N", 0.3333, 0.5, 0.4633], ["N", 0.5, 0.8333, 0.4633], ["N", 0.5, 0.3333, 0.4633], ["N", 0.6667, 0.6667, 0.4633], ["N", 0.8333, 1.0, 0.4633], ["N", 0.6667, 0.1667, 0.4633], ["N", 0.8333, 0.5, 0.4633], ["N", 0.0, 0.8333, 0.4633], ["N", 1.0, 0.3333, 0.4633], ["Ga", 0.1667, 0.6667, 0.4225], ["Ga", 0.3333, 1.0, 0.4225], ["Ga", 0.1667, 0.1667, 0.4225], ["Ga", 0.3333, 0.5, 0.4225], ["Ga", 0.5, 0.8333, 0.4225], ["Ga", 0.5, 0.3333, 0.4225], ["Ga", 0.6667, 0.6667, 0.4225], ["Ga", 0.8333, 1.0, 0.4225], ["Ga", 0.6667, 0.1667, 0.4225], ["Ga", 0.8333, 0.5, 0.4225], ["Ga", 0.0, 0.8333, 0.4225], ["Ga", 1.0, 0.3333, 0.4225], ["N", 0.0, 0.5, 0.4092], ["N", 0.1667, 0.8333, 0.4092], ["N", 0.0, 0.0, 0.4092], ["N", 0.1667, 0.3333, 0.4092], ["N", 0.3333, 0.6667, 0.4092], ["N", 0.3333, 0.1667, 0.4092], ["N", 0.5, 0.5, 0.4092], ["N", 0.6667, 0.8333, 0.4092], ["N", 0.5, 0.0, 0.4092], ["N", 0.6667, 0.3333, 0.4092], ["N", 0.8333, 0.6667, 0.4092], ["N", 0.8333, 0.1667, 0.4092], ["Ga", 0.0, 0.5, 0.3684], ["Ga", 0.1667, 0.8333, 0.3684], ["Ga", 0.0, 0.0, 0.3684], ["Ga", 0.1667, 0.3333, 0.3684], ["Ga", 0.3333, 0.6667, 0.3684], ["Ga", 0.3333, 0.1667, 0.3684], ["Ga", 0.5, 0.5, 0.3684], ["Ga", 0.6667, 0.8333, 0.3684], ["Ga", 0.5, 0.0, 0.3684], ["Ga", 0.6667, 0.3333, 0.3684], ["Ga", 0.8333, 0.6667, 0.3684], ["Ga", 0.8333, 0.1667, 0.3684], ["N", 0.1667, 0.6667, 0.355], ["N", 0.3333, 1.0, 0.355], ["N", 0.1667, 0.1667, 0.355], ["N", 0.3333, 0.5, 0.355], ["N", 0.5, 0.8333, 0.355], ["N", 0.5, 0.3333, 0.355], ["N", 0.6667, 0.6667, 0.355], ["N", 0.8333, 1.0, 0.355], ["N", 0.6667, 0.1667, 0.355], ["N", 0.8333, 0.5, 0.355], ["N", 0.0, 0.8333, 0.355], ["N", 1.0, 0.3333, 0.355], ["H", 0.3333, 1.0, 0.3338], ["H", 0.1667, 0.1667, 0.3338], ["H", 0.3333, 0.5, 0.3338], ["H", 0.5, 0.8333, 0.3338], ["H", 0.6667, 0.6667, 0.3338], ["H", 0.6667, 0.1667, 0.3338], ["H", 0.8333, 0.5, 0.3338], ["H", 0.0, 0.8333, 0.3338], ["H", 1.0, 0.3333, 0.3338], ["Ga", 0.0015, 0.5037, 0.001], ["Ga", 0.1713, 0.8344, 0.0032], ["Ga", 0.9975, 0.0009, 0.0004], ["Ga", 0.1673, 0.3336, 0.9978], ["Ga", 0.3362, 0.668, 0.9983], ["Ga", 0.3309, 0.1652, 0.9992], ["Ga", 0.5032, 0.5035, 0.9993], ["Ga", 0.6664, 0.8336, 0.9995], ["Ga", 0.5059, 0.0041, 0.0019], ["Ga", 0.669, 0.3401, 0.9997], ["Ga", 0.8354, 0.6704, 0.0022], ["Ga", 0.8377, 0.1719, 0.9994], ["N", 0.1695, 0.6665, 0.014], ["N", 0.3375, 0.0043, 0.0138], ["N", 0.1679, 0.1681, 0.0125], ["N", 0.334, 0.4986, 0.0123], ["N", 0.4998, 0.8357, 0.0137], ["N", 0.4983, 0.332, 0.0121], ["N", 0.6685, 0.6678, 0.0143], ["N", 0.8326, 0.004, 0.0131], ["N", 0.6718, 0.1736, 0.0131], ["N", 0.8343, 0.5013, 0.0141], ["N", 0.0038, 0.8368, 0.0139], ["N", 0.0032, 0.3368, 0.0131], ["Ga", 0.1676, 0.6659, 0.0544], ["Ga", 0.3343, 0.0013, 0.0546], ["Ga", 0.1671, 0.1675, 0.0536], ["Ga", 0.3331, 0.4995, 0.0532], ["Ga", 0.4996, 0.8329, 0.054], ["Ga", 0.4996, 0.3333, 0.0535], ["Ga", 0.6664, 0.6667, 0.0543], ["Ga", 0.8326, 0.0004, 0.0538], ["Ga", 0.6681, 0.1681, 0.0541], ["Ga", 0.8334, 0.4997, 0.0545], ["Ga", 0.0002, 0.8339, 0.0546], ["Ga", 0.0008, 0.3336, 0.0538], ["N", 0.0, 0.5, 0.0675], ["N", 0.1667, 0.8333, 0.0675], ["N", 0.0, 0.0, 0.0675], ["N", 0.1667, 0.3333, 0.0675], ["N", 0.3333, 0.6667, 0.0675], ["N", 0.3333, 0.1667, 0.0675], ["N", 0.5, 0.5, 0.0675], ["N", 0.6667, 0.8333, 0.0675], ["N", 0.5, 0.0, 0.0675], ["N", 0.6667, 0.3333, 0.0675], ["N", 0.8333, 0.6667, 0.0675], ["N", 0.8333, 0.1667, 0.0675], ["Ga", 0.0, 0.5, 0.1083], ["Ga", 0.1667, 0.8333, 0.1083], ["Ga", 0.0, 0.0, 0.1083], ["Ga", 0.1667, 0.3333, 0.1083], ["Ga", 0.3333, 0.6667, 0.1083], ["Ga", 0.3333, 0.1667, 0.1083], ["Ga", 0.5, 0.5, 0.1083], ["Ga", 0.6667, 0.8333, 0.1083], ["Ga", 0.5, 0.0, 0.1083], ["Ga", 0.6667, 0.3333, 0.1083], ["Ga", 0.8333, 0.6667, 0.1083], ["Ga", 0.8333, 0.1667, 0.1083], ["N", 0.1667, 0.6667, 0.1216], ["N", 0.3333, 1.0, 0.1216], ["N", 0.1667, 0.1667, 0.1216], ["N", 0.3333, 0.5, 0.1216], ["N", 0.5, 0.8333, 0.1216], ["N", 0.5, 0.3333, 0.1216], ["N", 0.6667, 0.6667, 0.1216], ["N", 0.8333, 1.0, 0.1216], ["N", 0.6667, 0.1667, 0.1216], ["N", 0.8333, 0.5, 0.1216], ["N", 0.0, 0.8333, 0.1216], ["N", 1.0, 0.3333, 0.1216], ["Ga", 0.1667, 0.6667, 0.1624], ["Ga", 0.3333, 1.0, 0.1624], ["Ga", 0.1667, 0.1667, 0.1624], ["Ga", 0.3333, 0.5, 0.1624], ["Ga", 0.5, 0.8333, 0.1624], ["Ga", 0.5, 0.3333, 0.1624], ["Ga", 0.6667, 0.6667, 0.1624], ["Ga", 0.8333, 1.0, 0.1624], ["Ga", 0.6667, 0.1667, 0.1624], ["Ga", 0.8333, 0.5, 0.1624], ["Ga", 0.0, 0.8333, 0.1624], ["Ga", 1.0, 0.3333, 0.1624], ["N", 0.0, 0.5, 0.1758], ["N", 0.1667, 0.8333, 0.1758], ["N", 0.0, 0.0, 0.1758], ["N", 0.1667, 0.3333, 0.1758], ["N", 0.3333, 0.6667, 0.1758], ["N", 0.3333, 0.1667, 0.1758], ["N", 0.5, 0.5, 0.1758], ["N", 0.6667, 0.8333, 0.1758], ["N", 0.5, 0.0, 0.1758], ["N", 0.6667, 0.3333, 0.1758], ["N", 0.8333, 0.6667, 0.1758], ["N", 0.8333, 0.1667, 0.1758], ["Ga", 0.0, 0.5, 0.2166], ["Ga", 0.1667, 0.8333, 0.2166], ["Ga", 0.0, 0.0, 0.2166], ["Ga", 0.1667, 0.3333, 0.2166], ["Ga", 0.3333, 0.6667, 0.2166], ["Ga", 0.3333, 0.1667, 0.2166], ["Ga", 0.5, 0.5, 0.2166], ["Ga", 0.6667, 0.8333, 0.2166], ["Ga", 0.5, 0.0, 0.2166], ["Ga", 0.6667, 0.3333, 0.2166], ["Ga", 0.8333, 0.6667, 0.2166], ["Ga", 0.8333, 0.1667, 0.2166], ["N", 0.1667, 0.6667, 0.2299], ["N", 0.3333, 1.0, 0.2299], ["N", 0.1667, 0.1667, 0.2299], ["N", 0.3333, 0.5, 0.2299], ["N", 0.5, 0.8333, 0.2299], ["N", 0.5, 0.3333, 0.2299], ["N", 0.6667, 0.6667, 0.2299], ["N", 0.8333, 1.0, 0.2299], ["N", 0.6667, 0.1667, 0.2299], ["N", 0.8333, 0.5, 0.2299], ["N", 0.0, 0.8333, 0.2299], ["N", 1.0, 0.3333, 0.2299], ["H", 0.3333, 1.0, 0.2512], ["H", 0.1667, 0.1667, 0.2512], ["H", 0.3333, 0.5, 0.2512], ["H", 0.5, 0.8333, 0.2512], ["H", 0.6667, 0.6667, 0.2512], ["H", 0.6667, 0.1667, 0.2512], ["H", 0.8333, 0.5, 0.2512], ["H", 0.0, 0.8333, 0.2512], ["H", 1.0, 0.3333, 0.2512], ["O", 0.6931, 0.0009, 0.8625], ["O", 0.193, 0.083, 0.6911], ["O", 0.8357, 0.2185, 0.9607], ["O", 0.658, 0.8234, 0.9629], ["Sn", 0.3209, 0.266, 0.7081], ["Al", 0.0083, 0.3575, 0.9473], ["Al", 0.8738, 0.6956, 0.8807], ["Sn", 0.0057, 0.6266, 0.7073], ["O", 0.265, 0.0201, 0.7989], ["O", 0.0409, 0.3129, 0.7331], ["O", 0.4685, 0.1302, 0.6655], ["Sn", 0.8448, 0.1654, 0.8401], ["Sn", 0.48, 0.8188, 0.6442], ["O", 0.4981, 0.6612, 0.6647], ["O", 0.0375, 0.3933, 0.9113], ["O", 0.1646, 0.8766, 0.6254], ["Sn", 0.5417, 0.639, 0.7862], ["Al", 0.5546, 0.181, 0.7332], ["O", 0.134, 0.6658, 0.9114], ["O", 0.3637, 0.9753, 0.9129], ["O", 0.1971, 0.8348, 0.9645], ["O", 0.5309, 0.1551, 0.8679], ["O", 0.6512, 0.1615, 0.7052], ["O", 0.0215, 0.6892, 0.8682], ["O", 0.3589, 0.8403, 0.8669], ["Sn", 0.3855, 0.1202, 0.8362], ["O", 0.3582, 0.873, 0.6678], ["O", 0.2507, 0.2917, 0.7869], ["O", 0.367, 0.5179, 0.9097], ["O", 0.6336, 0.9679, 0.6688], ["Al", 0.6308, 0.8578, 0.7275], ["O", 0.3423, 0.3968, 0.8627], ["O", 0.6246, 0.8218, 0.7641], ["O", 0.502, 0.0474, 0.816], ["O", 0.1699, 0.5313, 0.8653], ["O", 0.7844, 0.0974, 0.7975], ["O", 0.524, 0.5127, 0.9612], ["O", 0.9722, 0.987, 0.6259], ["O", 0.9598, 0.423, 0.6967], ["Sn", 0.7316, 0.8325, 0.8516], ["O", 0.6592, 0.8652, 0.6216], ["O", 0.7426, 0.2731, 0.7513], ["Al", 0.2156, 0.9946, 0.7187], ["O", 0.3993, 0.5398, 0.8177], ["O", 0.3694, 0.6022, 0.7648], ["O", 0.1813, 0.4474, 0.6713], ["O", 0.4762, 0.316, 0.824], ["Sn", 0.9705, 0.8148, 0.6441], ["O", 0.1465, 0.1742, 0.9011], ["O", 0.5456, 0.8586, 0.914], ["O", 0.8519, 0.6564, 0.9641], ["O", 0.3458, 0.6459, 0.6224], ["Sn", 0.123, 0.0767, 0.937], ["O", 0.1935, 0.6245, 0.7183], ["O", 0.7022, 0.7868, 0.8101], ["O", 0.1234, 0.3019, 0.96], ["Al", 0.2604, 0.6616, 0.7806], ["O", 0.9092, 0.8758, 0.8761], ["O", 0.3916, 0.0223, 0.7173], ["O", 0.3266, 0.7569, 0.8116], ["O", 0.2163, 0.9989, 0.8628], ["O", 0.8169, 0.8392, 0.6675], ["Sn", 0.5237, 0.5313, 0.8832], ["O", 0.8999, 0.011, 0.8338], ["O", 0.2873, 0.4168, 0.7221], ["O", 0.8532, 0.5824, 0.7331], ["Sn", 0.5106, 0.3096, 0.6455], ["Al", 0.3372, 0.3526, 0.8243], ["Al", 0.3782, 0.9579, 0.7878], ["O", 0.9987, 0.4862, 0.6254], ["Al", 0.0175, 0.5267, 0.8853], ["O", 0.7879, 0.0253, 0.735], ["O", 0.589, 0.3989, 0.9016], ["O", 0.9741, 0.9875, 0.9628], ["Al", 0.3124, 0.8154, 0.7255], ["Sn", 0.342, 0.4831, 0.6456], ["O", 0.7849, 0.2948, 0.825], ["Sn", 0.5027, 0.697, 0.9382], ["Sn", 0.1867, 0.3806, 0.8896], ["O", 0.9156, 0.1795, 0.6764], ["O", 0.023, 0.2352, 0.8629], ["O", 0.7141, 0.6346, 0.8619], ["O", 0.2997, 0.1185, 0.9589], ["O", 0.6034, 0.5303, 0.7653], ["O", 0.0903, 0.89, 0.9197], ["O", 0.4799, 0.459, 0.6221], ["Sn", 0.8149, 0.958, 0.7784], ["Al", 0.3414, 0.9951, 0.6411], ["O", 0.3535, 0.1507, 0.6225], ["O", 0.8603, 0.6101, 0.9135], ["Sn", 0.8442, 0.2202, 0.7176], ["Al", 0.6596, 0.6876, 0.6782], ["Sn", 0.0676, 0.0672, 0.861], ["O", 0.6612, 0.1775, 0.9121], ["O", 0.1661, 0.341, 0.6237], ["Al", 0.6676, 0.3031, 0.8866], ["O", 0.0103, 0.7204, 0.6733], ["Al", 0.3434, 0.9851, 0.9485], ["Al", 0.1857, 0.1046, 0.7803], ["O", 0.1444, 0.8185, 0.7234], ["O", 0.8424, 0.4033, 0.878], ["Sn", 0.1998, 0.4, 0.7618], ["O", 0.204, 0.174, 0.8317], ["O", 0.0039, 0.002, 0.7777], ["O", 0.2387, 0.1211, 0.7445], ["O", 0.3836, 0.352, 0.6701], ["Sn", 0.1989, 0.8448, 0.8879], ["O", 0.6399, 0.6571, 0.9155], ["O", 0.6553, 0.7212, 0.7148], ["O", 0.1159, 0.4942, 0.7824], ["Sn", 0.6768, 0.1994, 0.7906], ["Sn", 0.681, 0.5227, 0.9382], ["Sn", 0.5345, 0.9899, 0.8895], ["O", 0.6599, 0.5305, 0.6836], ["Al", 0.5087, 0.0131, 0.6876], ["Sn", 0.0022, 0.3404, 0.647], ["O", 0.3089, 0.8195, 0.7631], ["Sn", 0.8142, 0.0052, 0.6487], ["O", 0.5038, 0.0998, 0.7664], ["O", 0.339, 0.6608, 0.9609], ["O", 0.5131, 0.0485, 0.9633], ["Sn", 0.661, 0.5343, 0.7258], ["Sn", 0.3458, 0.6721, 0.8457], ["O", 0.0085, 0.5101, 0.9617], ["O", 0.4859, 0.8621, 0.7152], ["Al", 0.6712, 0.1908, 0.9481], ["O", 0.671, 0.3466, 0.9595], ["O", 0.5141, 0.3178, 0.7242], ["O", 0.6707, 0.3382, 0.624], ["O", 0.8589, 0.1712, 0.6233], ["O", 0.5249, 0.7057, 0.863], ["O", 0.4499, 0.9533, 0.6193], ["Al", 0.1431, 0.4525, 0.7066], ["O", 0.8258, 0.6681, 0.6222], ["Sn", 0.0255, 0.6921, 0.9419]]}, "definitions": "The barrier for holes is the channel's valence edge less the insulator's, and that for electrons is the insulator's conduction edge less the channel's. By our own rule, the glass's valence edge passes over one filled level for every 20 anions, which in oxides usually puts it 0.2 to 0.7 eV under the highest, and with nitrogen can put it further. Its conduction edge passes over up to as many empty levels that are spread over fewer than ten atoms.", "run_times": ["r²SCAN and HSE06 on the channel's crystal (4 atoms): 11 s on 16 vCPUs (Intel Xeon).", "melt, quench and vibrations of the glass with PET-MAD, 6 runs (112 atoms): 1,920 to 2,768 s each on 4 vCPUs (AMD EPYC).", "r²SCAN relaxation of the glass in the DFT code, 6 runs (112 atoms): 139 to 294 s each on 16 vCPUs (AMD EPYC, Intel Xeon).", "levels of the glass in the DFT code, once with HSE06 and twice with dielectric-dependent PBE0, 6 runs (112 atoms): 239 to 422 s each on 16 vCPUs (AMD EPYC, Intel Xeon).", "melt and quench of the insulator on the channel with PET-MAD, 10 runs (303 atoms): 1,075 to 1,761 s each on 16 vCPUs (AMD EPYC).", "r²SCAN relaxation of the stack in the DFT code, 10 runs (393 atoms): 393 to 1,209 s each on 16 vCPUs (Intel Xeon)."]}